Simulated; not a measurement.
{"formula": "NaTl2GaBr4", "space_group": "P2/m", "property": "electric field gradients and quadrupole couplings", "method": {"name": "r²SCAN+rVV10", "program": "dft", "known_error": "In our tests on 74 crystals, 83 quadrupole couplings of various elements lay typically 10% from the measured ones, and within 25% four times in five, though small ones can be far off."}, "notes": ["The gradients are for atoms at rest. Vzz is the tensor's principal value of largest size. A coupling is the size of eQVzz/h, for the isotope's tabulated quadrupole moment Q (Stone, IAEA, INDC(NDS)-0833, 2021). A site's number counts its element's sites in the structure's order.", "Spin–orbit coupling is left out, which can move the gradients at and beside Tl. In our tests it moved some heavy elements' by next to nothing, and Bi's in Bi₂Se₃ by over half.", "We haven't compared a gradient at Tl1 and Tl2 with measurement, so the known error doesn't cover it.", "The remaining notes are on the crystal's structure and ground state.", "Without spin–orbit coupling, the gap in r²SCAN+rVV10 of a halide of Tl or Pb is typically about 10% too narrow.", "With spin–orbit coupling a gap in r²SCAN+rVV10 is usually too narrow, so it needn't be nearer the real one than the gap without."], "structure": {"cell": {"a": 7.693, "b": 4.405, "c": 7.895, "beta": 108.61}, "sites": [["Na", "1a", 0, 0, 0], ["Tl", "1f", 0, 0.5, 0.5], ["Tl", "1g", 0.5, 0, 0.5], ["Ga", "1e", 0.5, 0.5, 0], ["Br", "2m", 0.2499, 0, 0.7754], ["Br", "2n", 0.2325, 0.5, 0.2204]], "relaxed_in": "r²SCAN+rVV10", "starting_structure": "a calculated one from the Alexandria database"}, "values": {"sites": {"Na": {"Vzz_1e21_V_per_m2": 0.124, "asymmetry": 0.2, "isotope": "23Na", "quadrupole_coupling_size_MHz": 0.313, "highest_NQR_line_MHz": 0.158}, "Tl1": {"Vzz_1e21_V_per_m2": -4.28, "asymmetry": 0.12}, "Tl2": {"Vzz_1e21_V_per_m2": -3.25, "asymmetry": 0.22}, "Ga": {"Vzz_1e21_V_per_m2": 0.42, "asymmetry": 0.71, "isotope": "69Ga", "quadrupole_coupling_size_MHz": 1.75, "highest_NQR_line_MHz": 0.947}, "Br1": {"Vzz_1e21_V_per_m2": -1.87, "asymmetry": 0.55, "Vzz_axis": "along its bonds to Na and Tl", "isotope": "79Br", "quadrupole_coupling_size_MHz": 13.9, "highest_NQR_line_MHz": 7.31}, "Br2": {"Vzz_1e21_V_per_m2": 1.91, "asymmetry": 0.7, "Vzz_axis": "along its bonds to Ga and Tl", "isotope": "79Br", "quadrupole_coupling_size_MHz": 14.3, "highest_NQR_line_MHz": 7.7}}}, "ground_state": {"method": "r²SCAN+rVV10", "program": "dft", "energy_above_hull_meV_per_atom": 85, "magnetic_order": "none"}, "notes_on_the_results": {"notes": ["By Löwdin's projections, Br1's p orbital along the axis of Vzz holds 1.84 electrons, and the two across it 1.77 each on average; Br2's p orbital along the axis of Vzz holds 1.77 electrons, and the two across it 1.85 each on average. These counts move charge from anions to cations, so they compare only between sites with like neighbours, and to about 0.03 electron. In our tests an imbalance of under 0.2 electron followed the gradient poorly."]}, "run_times": {"this_property": ["r²SCAN+rVV10 single point with electric field gradients (8 atoms, 144 k-points): 42 s on 4 vCPUs (Intel Xeon).", "r²SCAN+rVV10 single point (8 atoms, 144 k-points): 50 s on 4 vCPUs (Intel Xeon).", "Together these used 6.1 vCPU-minutes."]}}